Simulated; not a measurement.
{"formula": "Ti3TaGe2C2", "space_group": "P3m1", "property": "optical response and colour of a metal", "method": {"name": "r²SCAN", "program": "dft", "known_error": "In our tests on 21 metals, its reflectance near 633 nm missed the measured one by 4 percentage points in the median, but by 19 to 28 in copper, TiN and AuAl₂, and in an earlier test by 38 in VN."}, "notes": ["The spectrum is that of independent particles, without local fields or spin–orbit coupling. The free electrons' damping isn't calculated, but taken as 0.1 eV. The transitions between bands are smeared by 0.1 eV, and their lifetimes, which would smooth peaks and dips, are left out.", "A reflectance is a flat surface's at normal incidence, and the colour is that of its mirror reflection in daylight. They and ε are means over polarisations. The film is free-standing and has that mean ε, and the sunlight is AM1.5G. The sphere is far smaller than the wavelength, and a value for a range is a mean over photon energy.", "The lowest plasmon is taken as the first energy at which ε₁ rises through zero with an ε₂ under 2, or under 5 if that zero is sharp. The strongest peak of energy loss can lie far higher. Over 8 eV ε₁ often grazes zero, so the plasmon can be many eV wide, and another zero could have counted. Its energy hasn't been tested against measurement."], "values": {"unscreened_plasma_energy_of_free_electrons_eV": 4.79, "least_unscreened_plasma_energy_over_polarisations_eV": 3.53, "polarisation_of_plasmon_and_onset": "across c", "lowest_plasmon_eV": 20.75, "interband_onset_eV": null, "reflectance_percent": {"450 nm": 47, "550 nm": 45, "633 nm": 49, "650 nm": 50}, "permittivity_at_633_nm": {"ε1": 1.6, "ε2": 17}, "interband_ε2": {"0.5 eV": 38, "0.75 eV": 35, "1 eV": 32, "1.25 eV": 25, "1.5 eV": 20, "2 eV": 16, "3 eV": 15, "5 eV": 13}, "colour_CIELAB": {"L*": 73, "a*": 3, "b*": -1, "C*": 4}, "sunlight_absorbed_by_an_opaque_piece_percent": 45, "daylight_through_a_10_nm_film_percent": 28, "width_of_hyperbolic_range_eV": 0.0, "absorption_of_a_small_sphere_in_water_um2_per_um3": {"400 to 700 nm": 13, "700 to 1350 nm": 6.1}, "mean_interband_ε2_from_800_to_2500_nm": 30}, "structure": {"cell": {"a": 3.1, "c": 12.947}, "sites": [["Ti", "1a", 0, 0, 0], ["Ti", "1a", 0, 0, 0.318], ["Ti", "1b", "1/3", "2/3", 0.4956], ["Ta", "1b", "1/3", "2/3", 0.8151], ["Ge", "1a", 0, 0, 0.653], ["Ge", "1b", "1/3", "2/3", 0.1589], ["C", "1c", "2/3", "1/3", 0.4065], ["C", "1c", "2/3", "1/3", 0.9119]], "relaxed_in": "r²SCAN", "starting_structure": "a calculated one, made by putting other elements into a structure from the Materials Project or the Crystallography Open Database and relaxing it with the learned potential PET-OMat"}, "ground_state": {"method": "r²SCAN", "program": "dft", "energy_above_hull_meV_per_atom": 6, "magnetic_order": "none"}, "notes_on_the_results": {"notes": ["The free electrons' plasma energy is 4.79 eV (5.3 across c and 3.5 along c). The plasmon is given for light polarised across c, where the crystal conducts best. That polarisation's ε₁ first rises through zero at 1.80 eV, but with an ε₂ of 19 that is too damped to count as a plasmon. The lowest zero that is sharp, or has little loss, is the plasmon at 20.75 eV.", "For light polarised across c, the ε₂ of the transitions between bands is already over 1 at 0.3 eV, the lowest energy that is looked at, so no onset is given. A clear window, in which it stays under 1 just above the plasmon, is looked for only where the plasmon lies under 5 eV.", "At 633 nm, depending on the polarisation, it reflects 50% across c and 47% along c, a contrast of 3 points.", "The absorption of a small sphere of it in water has no strong, clear peak between 0.5 and 5 eV, but rises to 38 μm² per μm³ by 5 eV. The sphere's plasmon needs ε₁ near −3.5 and a small ε₂.", "From 4.22 eV to 5.75 eV, ε₁ is negative for one polarisation and positive for another, and that is the widest of several such stretches. But to count as hyperbolic it has to be larger in size than ε₂ in both, and no such range is 0.05 eV wide. Within that stretch it comes nearest at 5.31 eV, where ε is −3.0 + 12i across c and 3.3 + 13i along c."]}, "run_times": {"this_property": ["r²SCAN single point with independent-particle optics (8 atoms, 784 k-points, 99 bands, k·p interpolation between the k-points): 73 s on 4 vCPUs (AMD EPYC)."]}}